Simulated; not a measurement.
{"formula": "YBiBr6", "space_group": "C2", "property": "spin–orbit splittings at the band edges", "method": {"name": "r²SCAN with spin–orbit coupling", "program": "dft", "known_error": "In our tests on 11 semiconductors with no atom heavier than tellurium, r²SCAN's split-off energies were typically 5% under the measured ones (in Carrier and Wei, arXiv:cond-mat/0403409), while its gaps are usually too narrow, and its spin splittings have had only one test against measurement (Sakano et al., arXiv:1205.3005)."}, "notes": ["The bands, and so the gap, were made self-consistent with spin–orbit coupling, with no atom moved.", "Coordinates of k are in the reciprocal axes of the conventional cell.", "The remaining notes are on the crystal's structure and ground state.", "Without spin–orbit coupling, the gap in r²SCAN+rVV10 of a compound of Pb, Bi or Po can be far wider than the real one, as it is in PbTe and Bi₂Te₃.", "With spin–orbit coupling a gap in r²SCAN+rVV10 is usually too narrow, so it needn't be nearer the real one than the gap without."], "values": {"r²SCAN_gap_without_the_coupling_eV": 3.93, "r²SCAN_gap_with_the_coupling_eV": 2.77, "valence_top_at": "near k = (0.18, 0.29, 0.21)", "conduction_bottom_at": "near k = (0.22, 1, −0.17)", "valence_spin_splitting_meV": 76, "conduction_spin_splitting_meV": 100}, "structure": {"cell": {"a": 7.122, "b": 12.322, "c": 6.778, "beta": 110.34}, "sites": [["Y", "2a", 0, 0, 0], ["Bi", "2a", 0, 0.3327, 0], ["Br", "4c", 0.2406, 0.9969, 0.7498], ["Br", "4c", 0.237, 0.1625, 0.2568], ["Br", "4c", 0.2507, 0.3402, 0.7482]], "relaxed_in": "r²SCAN+rVV10", "starting_structure": "a calculated one from the Open Quantum Materials Database"}, "ground_state": {"method": "r²SCAN+rVV10", "program": "dft", "energy_above_hull_meV_per_atom": 0, "magnetic_order": "none"}, "notes_on_the_results": {"notes": ["Without the coupling, the conduction edge at the zone-boundary point k = (0.5, 0.5, −0.5) has three levels within 335 meV. With it, the second pair of levels there lies 1.47 eV higher than the first, and the third 1.57 eV higher. The closest fit to one threefold level has a split-off energy of 1.50 eV. That doesn't count as a value, since levels so far apart may be unrelated, and fit by chance.", "Without the coupling, the valence edge isn't a threefold level that lies clear of the other bands, so it gets no split-off energy.", "Spins at the valence edge: the band's two branches lie 76 meV apart. The edge is a valley away from the k-points at which time reversal makes them meet, so it has no linear coefficient. Of such points the band comes nearest to the edge at the zone-boundary point k = (0, 0, 0.5), 123 meV lower, near which its branches part by 2αk, with α of 0.31 eV Å along [0 1 0], 0.25 along [1 0 −1], and next to nothing at right angles to both.", "Spins at the conduction edge: the band's two branches lie 102 meV apart, with their spins roughly along [1 0 3]. The edge is a valley away from the k-points at which time reversal makes them meet, so it has no linear coefficient. Of such points the band comes nearest to the edge at the zone-boundary point k = (0, 1, 0), 41 meV higher, near which its branches part by 2αk, with α of 0.35 eV Å roughly along [1 0 0], 0.12 along [0 1 0], and next to nothing at right angles to both."]}, "run_times": {"this_property": ["r²SCAN single point, 2 runs (8 atoms): 12 s (36 k-points) and 33 s (135 k-points) on 4 vCPUs (Intel Xeon).", "r²SCAN single point with band energies, 3 runs (8 atoms, 36 k-points): from 19 s (bands at 15 k-points) to 26 s (bands at 66 k-points) on 4 vCPUs (Intel Xeon), summing to 66 s.", "r²SCAN+SOC single point with band energies (8 atoms, 36 k-points, with a search for the band edges over many further k-points): 43 s on 16 vCPUs (Intel Xeon).", "Together these used 19 vCPU-minutes."]}}